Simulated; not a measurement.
{"formula": "Mg2Pd8Si", "space_group": "Immm", "property": "orbital make-up of the electronic states", "method": {"name": "r²SCAN, with Löwdin's projections of the states", "program": "our DFT code", "known_error": "In our tests on 61 crystals, our DFT code and VASP agreed within 0.05 eV on a centre and 1 point on a share nine times in ten, but another choice of orbitals often changes a share by 10 to 60% of itself, and typically moves a centre by 0.1 eV, or by 0.3 for an early metal's d and 0.7 for a metal's p."}, "notes": ["Our DFT code projects the states on free atoms' orbitals, made orthogonal by Löwdin's method, and our own script averages over energy, so counts and shares are approximate.", "A shell's centre is the mean energy of the middle 80% of its filled states, over all its element's atoms, and its marks are the means around their 10% and 90% points. Its count includes its share of the bonds, so a formally empty shell has one too.", "Energies are from the Fermi level, and states are counted down to −12 eV, or −17 for Si 3p. A shell may have gaps between its marks, so its centre is a mean and needn't be a level. Weight in a distant band can pull a mark far out, and the centre too.", "Densities of states are of both spins, and are converged to about 5%, except beside narrow peaks and in dips. Those at the Fermi level are averaged over about 0.1 eV, so beside a steep edge they take in its tail.", "The rest of the states lies in shells that aren't named, such as most elements' outer s, or in no orbital, as between the atoms. Most metals' empty p shells aren't projected on, so their neighbours' counts and shares take in part of that weight."], "values": {"filled_shells": {"Pd 4d": {"electrons_per_atom": 9.5, "centre_eV": -2.67, "lower_mark_eV": -4.6, "upper_mark_eV": -0.9}, "Si 3p": {"electrons_per_atom": 2.5, "centre_eV": -4.37, "lower_mark_eV": -5.8, "upper_mark_eV": -0.9}}, "states_at_the_fermi_level_per_eV_per_atom": 0.29, "mean_states_per_eV_per_atom_in_ranges_from_the_fermi_level": {"−1.5 to 0 eV": 1.19, "−0.3 to 0 eV": 0.53, "0 to 0.3 eV": 0.28, "0 to 1.5 eV": 0.31}, "shares_at_the_fermi_level_percent": {"Pd 4d": 52, "Si 3p": 12, "the rest": 36}, "states_at_the_fermi_level_per_eV_per_atom_of_its_element": {"Pd 4d": 0.21, "Si 3p": 0.38}}, "structure": {"cell": {"a": 4.44, "b": 5.694, "c": 13.321}, "sites": [["Mg", "4i", 0, 0, 0.1902], ["Pd", "4g", 0, 0.2487, 0], ["Pd", "4j", 0.5, 0, 0.318], ["Pd", "8l", 0, 0.2605, 0.3661], ["Si", "2c", 0.5, 0.5, 0]], "relaxed_in": "r²SCAN", "starting_structure": "a calculated one from the Alexandria database"}, "ground_state": {"method": "r²SCAN", "program": "our DFT code", "energy_above_hull_meV_per_atom": 48, "magnetic_order": "none"}, "notes_on_the_results": {"notes": ["Within 1.5 eV of the Fermi level the density of states, per eV and atom and averaged over about 0.1 eV, is highest (1.98) at −1.20 eV. Within 1.5 eV of the Fermi level it is lowest (0.26) at +0.55 eV."]}, "run_times": {"this_property": ["Our DFT code, r²SCAN single point with density of states (11 atoms, 9×9×9 k-mesh, 16×16×16 k-mesh for the density of states): 50 s on 16 vCPUs (AMD EPYC)."]}}